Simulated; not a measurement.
{"formula": "Hf2MoPt", "space_group": "Fm-3m", "property": "optical response and colour of a metal", "method": {"name": "r²SCAN", "program": "dft", "known_error": "In our tests on 21 metals, its reflectance near 633 nm missed the measured one by 4 percentage points in the median, but by 19 to 28 in copper, TiN and AuAl₂, and in an earlier test by 38 in VN."}, "notes": ["The spectrum is that of independent particles, without local fields or spin–orbit coupling. The free electrons' damping isn't calculated, but taken as 0.1 eV. The transitions between bands are smeared by 0.1 eV, and their lifetimes, which would smooth peaks and dips, are left out.", "A reflectance is a flat surface's at normal incidence, and the colour is that of its mirror reflection in daylight. They and ε are means over polarisations. The film is free-standing and has that mean ε, and the sunlight is AM1.5G. The sphere is far smaller than the wavelength, and a value for a range is a mean over photon energy. The dip is the lowest clear local minimum from 390 to 750 nm, and its place is only rough.", "The lowest plasmon is taken as the first energy at which ε₁ rises through zero with an ε₂ under 2, or under 5 if that zero is sharp. The strongest peak of energy loss can lie far higher. Over 8 eV ε₁ often grazes zero, so the plasmon can be many eV wide, and another zero could have counted. Its energy hasn't been tested against measurement."], "structure": {"cell": {"a": 6.579}, "sites": [["Hf", "8c", 0.25, 0.25, 0.25], ["Mo", "4a", 0, 0, 0], ["Pt", "4b", 0.5, 0.5, 0.5]], "relaxed_in": "r²SCAN", "starting_structure": "a calculated one from the Alexandria database"}, "values": {"unscreened_plasma_energy_of_free_electrons_eV": 3.36, "lowest_plasmon_eV": 14.33, "interband_onset_eV": null, "reflectance_percent": {"450 nm": 47, "550 nm": 52, "633 nm": 58, "650 nm": 58}, "permittivity_at_633_nm": {"ε1": -1.5, "ε2": 25}, "dip_in_reflectance": {"wavelength_nm": 440, "reflectance_percent": 46}, "interband_ε2": {"0.5 eV": 61, "0.75 eV": 55, "1 eV": 40, "1.25 eV": 40, "1.5 eV": 37, "2 eV": 24, "3 eV": 18, "5 eV": 11}, "plasmonic_quality_−ε1/ε2_at_633_nm": 0.06, "colour_CIELAB": {"L*": 78, "a*": 2, "b*": 6, "C*": 6}, "sunlight_absorbed_by_an_opaque_piece_percent": 41, "daylight_through_a_10_nm_film_percent": 22, "absorption_of_a_small_sphere_in_water_um2_per_um3": {"400 to 700 nm": 12, "700 to 1350 nm": 3.8}, "mean_interband_ε2_from_800_to_2500_nm": 46}, "ground_state": {"method": "r²SCAN", "program": "dft", "energy_above_hull_meV_per_atom": 16, "magnetic_order": "none"}, "notes_on_the_results": {"notes": ["The mean ε₁ first rises through zero at 0.48 eV, but with an ε₂ of 71 that is too damped to count as a plasmon. The lowest zero that is sharp, or has little loss, is the plasmon at 14.33 eV.", "Up to 8 eV, the mean ε₂ of the transitions between bands has local peaks of 22 at 3.2 eV and 11 at 6.8 eV. It is already over 1 at 0.3 eV, the lowest energy that is looked at, so no onset is given. A clear window, in which it stays under 1 just above the plasmon, is looked for only where the plasmon lies under 5 eV.", "The absorption of a small sphere of it in water has no strong, clear peak between 0.5 and 5 eV, but rises to 49 μm² per μm³ by 5 eV. The sphere's plasmon needs ε₁ near −3.5 and a small ε₂.", "The remaining notes are on the crystal's structure and ground state.", "Another structure of this formula, one from OQMD in space group P4/mmm, lies 7 meV per atom below the crystal."]}, "run_times": {"this_property": ["r²SCAN single point with independent-particle optics (4 atoms, 1,024 k-points, 86 bands, k·p interpolation between the k-points): 42 s on 4 vCPUs (Intel Xeon)."]}}